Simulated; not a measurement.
{"formula": "Y3InO6", "space_group": "R-3", "property": "surface energy and band edges", "of": {"face": "(1 0 -1 1)", "terminations": ["O, with Y at 0.24 Å beneath it as cut", "O, with Y at 0.38 Å beneath it as cut"]}, "method": {"name": "r²SCAN on a slab", "program": "dft"}, "notes": ["The cut breaks 13.7 Y–O (2.22 to 2.34 Å) and 2.3 In–O (2.16 Å) bonds per nm², for the two new faces together.", "The slab's two sides differ, so its energy and stress are their means, and any pair of numbers is in the order of the terminations.", "The slab is bare and stoichiometric. A learned potential (PET-OMat) chose its cut.", "The remaining notes are on the crystal's structure and ground state.", "The gap in r²SCAN is typically 20 to 30% too narrow, by our tests."], "caution": "Some of these results are doubtful; see the notes after them.", "structure": {"cell": {"a": 9.52, "c": 11.063}, "sites": [["Y", "18f", 0.0407, 0.2665, 0.2065], ["In", "3a", 0, 0, 0], ["In", "3b", 0, 0, 0.5], ["O", "18f", 0.0267, 0.2136, 0.4028], ["O", "18f", 0.028, 0.1872, 0.8752]], "relaxed_in": "r²SCAN", "starting_structure": "a calculated one from the Alexandria database", "slab": {"atoms": 60, "thickness_A": 19.8, "surface_cell": {"a": 6.62, "b": 6.62, "gamma": 92.0}}}, "values": {"mean_surface_energy_J_per_m2": null, "ionisation_energy_eV": null, "electron_affinity_eV": null}, "ground_state": {"method": "r²SCAN", "program": "dft", "energy_above_hull_meV_per_atom": 9, "magnetic_order": "none"}, "notes_on_the_results": {"notes": ["As cut, the slab has an electric field inside, from a polar cut or from charge that passes between its sides, and it wasn't relaxed. Another termination of this face needn't have one. Such a field tilts a slab's levels, and makes its energy depend on its thickness. So its figures are unreliable, and none is given as a value.", "The remaining notes are on the crystal's structure and ground state.", "Learned potentials relaxed some other structures of this formula and put them higher, and DFT didn't calculate them, so one may still be lower."], "on_the_method": {"known_error": "None applies, since it gives no value."}}, "run_times": {"this_property": ["The learned potential PET-OMat, first guess at the structure, which DFT may not use (20 atoms): 8 s on 4 vCPUs (Intel Xeon).", "The learned potential PET-OMat, screening and relaxations of candidate slabs, 4 runs (at most 128 atoms): from 66 s (1 face) to 6.9 min (14 faces) on 16 vCPUs, summing to 11 min.", "r²SCAN relaxation in a fixed cell, 6 runs (cell with vacuum): from 56 s (80 atoms, 4 k-points, 8 steps) to 4.5 min (120 atoms, 4 k-points, 12 steps) on 16 vCPUs (AMD EPYC), summing to 13 min.", "r²SCAN single point, 16 runs: from 10 s (20 atoms, 56 k-points) to 4.6 min (60 atoms, 81 k-points, cell with vacuum) on 16 vCPUs (AMD EPYC), summing to 22 min.", "r²SCAN single point, 2 runs (20 atoms): 11 s (4×4×4 k-mesh) and 25 s (48 k-points) on 4 vCPUs.", "r²SCAN single point with band energies, 3 runs (cell with vacuum): from 2.0 min (120 atoms, 12 k-points, bands at 14 k-points) to 5.5 min (180 atoms, 4 k-points, bands at 14 k-points) on 16 vCPUs (AMD EPYC), summing to 9.9 min.", "r²SCAN single point with band energies, 2 runs (20 atoms, bands at 1 k-point): 6 s (3×3×3 k-mesh) and 7 s (32 k-points) on 4 vCPUs (AMD EPYC).", "HSE06 single point with band energies (20 atoms, 3×3×3 k-mesh, bands at 2 k-points): 27 s on 16 vCPUs (AMD EPYC).", "HSE06 single point, 3 runs (cell with vacuum): from 80 min (120 atoms, 2 k-points) to 2.4 h (80 atoms, 4 k-points) on 32 vCPUs, summing to 5.1 h.", "Together these used 178 vCPU-hours.", "These runs were for 5 cuts of its faces together."]}}